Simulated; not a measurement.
{"formula": "KLaGeS4", "space_group": "P2_1", "property": "lattice thermal conductivity", "of": {"temperature_K": 600}, "method": {"name": "the phonons' Boltzmann equation with three-phonon, four-phonon and isotope scattering, and wave-like tunnelling between branches, on forces from r²SCAN+rVV10", "program": "The DFT code, phono3py 4.13 and FourPhonon 1.3, with our own scripts for the force constants", "known_error": "In our tests near 300 K, some in PBEsol, crystals that were too anharmonic for this method or had imaginary modes came out at 0.3 to 4 times the measured value."}, "notes": ["The crystal is taken as perfectly ordered, and any mixing of its elements on one kind of site, as in a solid solution, would usually lower the conductivity, and greatly if their masses differ widely.", "Wavevectors q are in the reciprocal axes of the conventional cell.", "The remaining notes are on the crystal's structure and ground state.", "The gap in r²SCAN+rVV10 is typically 20 to 30% too narrow, by our tests."], "caution": "Some of these results are doubtful; see the notes after them.", "structure": {"cell": {"a": 6.664, "b": 6.704, "c": 8.609, "beta": 107.6}, "sites": [["K", "2a", 0.2311, 0, 0.4347], ["La", "2a", 0.2674, 0.0132, 0.9451], ["Ge", "2a", 0.2837, 0.4869, 0.1884], ["S", "2a", 0.0865, 0.4844, 0.3496], ["S", "2a", 0.0912, 0.4485, 0.9292], ["S", "2a", 0.481, 0.7438, 0.7661], ["S", "2a", 0.4853, 0.7549, 0.2217]], "relaxed_in": "r²SCAN+rVV10", "starting_structure": "a calculated one from the Materials Project"}, "values": {"conductivity_W_per_m_K": null}, "ground_state": {"method": "r²SCAN+rVV10", "program": "dft", "energy_above_hull_meV_per_atom": 0, "magnetic_order": "none"}, "notes_on_the_results": {"notes": ["The conductivity isn't settled, since at 600 K the calculated widths of its phonons are on average 8.6% of their frequencies, and we trust this perturbation theory only up to 8%. Without four-phonon scattering, whose calculated rates are unsure once they are so high, the mean width would be 5.7%. The fitted force constants give no imaginary phonon.", "The solution itself came to 0.50 W/(m K), as a mean over directions. That and the figures below may be far off, and count as no values. In our tests, crystals that were too anharmonic mostly came out at 0.4 to 0.9 times their measured conductivities, but CuI at 4 times. The force constants were fitted to the forces in 142 randomly displaced supercells, with Born charges found by perturbation theory with r²SCAN.", "By direction, the solution came to 0.63 W/(m K) along a, 0.55 along b and 0.36 along c, and its principal values are 0.31, 0.55 and 0.63. The lowest lies 6° from the normal to a and b.", "The heat capacity is 1.55 MJ/(m³ K). In displacements as large as classical thermal motion's, the cubic forces are 27% of the harmonic ones. The strongest bonds set that figure, which says little of a loosely held atom. Over all the modes, most of which carry little heat, the phonons' widths are on average 8.6% of their frequencies, and would be 5.7% without four-phonon scattering. Four-phonon collisions make 17% of the scattering of those that carry the heat.", "Half of the heat is carried by phonons below 30 cm⁻¹, and nine tenths below 163, in a spectrum that reaches 440 and whose widest gap runs from 283 to 370. Half is carried by free paths of over 6.3 nm, in modes that hold 0.72% of the heat capacity. Half is carried by phonons that are faster than 1.9 km/s, and half by those that live longer than 2.8 ps. These medians follow whichever modes still carry the heat, so more scattering can raise them. Those figures are of the mean over directions. In the worst one, half of the heat is carried by modes that hold 0.24% of the heat capacity, and the carriers' velocities have a median component that way of 1.1 km/s, and their lifetimes a median of 4.2 ps. In the best, those are 0.34%, 1.6 km/s and 3.2 ps.", "By frequency, in steps of 50 cm⁻¹ from zero, the shares of the heat are 76, 9, 3, 3, 2 and 2%, with 4% above 300. By branch, counted from the lowest at each wavevector, the first 6 carry 27, 27, 25, 3, 0 and 1%, and the other 36 together 17%.", "These are the 8 modes with the largest shares of the heat on this mesh of 567 wavevectors, each with its number of equivalent wavevectors, its frequency, speed and lifetime, and their joint share: branch 3 at q = (1/9, 0, 0), ×2, 22 cm⁻¹, 4.1 km/s, 13 ps, 5.1%; branch 3 at q = (0, 1/9, 0), ×2, 22 cm⁻¹, 3.7 km/s, 6.9 ps, 2.2%; branch 3 at q = (1/9, 1/9, 0), ×4, 29 cm⁻¹, 3.5 km/s, 4.0 ps, 2.0%; branch 2 at q = (1/9, 1/9, 0), ×4, 19 cm⁻¹, 2.4 km/s, 7.3 ps, 1.8%; branch 1 at q = (1/9, 0, −1/7), ×2, 13 cm⁻¹, 2.0 km/s, 17 ps, 1.7%; branch 3 at q = (0, 0, 1/7), ×2, 19 cm⁻¹, 3.1 km/s, 7.3 ps, 1.7%; branch 1 at q = (1/9, 1/9, 0), ×4, 15 cm⁻¹, 2.0 km/s, 9.6 ps, 1.6%; branch 2 at q = (0, 1/9, 1/7), ×4, 17 cm⁻¹, 2.1 km/s, 8.7 ps, 1.5%. The modes nearest Γ also stand for the longer waves that the mesh misses, so their shares, and those of the lowest frequencies, depend on the mesh. The four-phonon rates are sampled at random, so the lifetime and share of a mode that is scattered mostly that way can be far off.", "It would be 15% higher without four-phonon scattering, the same with one isotope of each element, and the same by relaxation times, which treat every collision as resisting the flow. Tunnelling between modes gives 39% of it, or 0.19 W/(m K), which is left out of the shares of the heat above. Our own correction for the longest sound waves, which phono3py's mesh samples poorly, gives 9% of the conductivity. In grains of 100 nm, whose walls scatter every phonon, it is 0.46 W/(m K), or 92% as much. That includes 0.19 W/(m K) of tunnelling, which was calculated again with the walls' scattering added to the modes' widths. Of the heat in those grains, tunnelling aside, half is carried below 33 cm⁻¹ and nine tenths below 190, and the lowest three branches carry 76%. With tunnelling, the conductivity within such a grain is 0.58 W/(m K) along a, 0.52 along b and 0.34 along c. Tunnelling isn't calculated again for the mean values without four-phonon scattering and with one isotope of each element, but is held at 0.19 W/(m K).", "By the fitted force constants, the lowest optical mode at Γ is 71 cm⁻¹, with 52% of its kinetic energy on K, 27% on La and 14% on S; and the lowest mode of the waves that double the cell, at q = (0, 0, 1/2), is 25 cm⁻¹, moving the atoms mostly along a, with 46% of its kinetic energy on La, 34% on S and 19% on Ge. Under 40 cm⁻¹ the fit can be off by tens of cm⁻¹, and can hide a weak instability. A mode can be low because its atoms are heavy, so these shares needn't show which atom is held most loosely.", "At 600 K its phonons are strongly damped. Heat then also shifts their frequencies, which is left out, and can change the value by a third or more.", "A separate calculation of its harmonic spectrum, by frozen waves, found no imaginary mode at its own wavevectors."]}, "run_times": {"this_property": ["Drawing of randomly displaced supercells: 2 s on 4 vCPUs (AMD EPYC).", "r²SCAN+rVV10 single point, 146 runs: from 8 s (56 atoms, 4 k-points) to 33 s (70 atoms, 2×2×2 k-mesh) on 16 vCPUs (AMD EPYC), summing to 37 min.", "r²SCAN DFPT permittivity and Born charges with their ground state (14 atoms, 48 k-points, further k-points of its own for the field's response): 25 s on 16 vCPUs (AMD EPYC).", "phono3py and FourPhonon, phonon Boltzmann transport with three-phonon scattering and randomly sampled four-phonon processes, after a fit of force constants to given forces (14 atoms, 567 three-phonon q-points): 6.8 min on 16 vCPUs (Intel Xeon).", "Together these used 12 vCPU-hours."]}}